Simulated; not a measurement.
{"material": "amorphous SiO₂/largely crystalline HfO₂ with an oxide layer of 75% Nd and 25% Dy", "family": "dipole layers between amorphous silica and largely crystalline hafnia", "design": {"dopant": "Dy", "codopant": "Nd", "share": 75}, "added_cations_1e14_per_cm2": {"Dy": 1.81, "Nd": 5.44}, "method": "Learned potentials made this structure. NEP89 quenched the two films, and PET-MAD relaxed them, and then, with every mass set to 25 u, melted the middle of the stack at 5000 K, held it at 3200 K for 4.5 ps, cooled it to 1400 K in 9 ps and then to 100 K, and relaxed it. r²SCAN in our DFT code at 500 eV (PAW, Γ point, dipole correction) then relaxed it for up to 12 steps, towards 0.12 eV/Å. Atoms tagged 0 stayed where the potentials put them, and those tagged 2 moved as one body. The undoped stacks' and crystalline oxides' values were calculated beforehand in our DFT code, with the same PAW files. A threshold shift is the vacuum step of a blank, which is the same stack with a layer of HfO₂, less this stack's. The learned potential is poor for open 4f shells, so it melted Y in place of Dy, and only the DFT relaxation tells the two apart. There Dy is trivalent, with its 4f electrons held in the core, so their levels are left out of the gap. The learned potential is poor for open 4f shells, so it melted La in place of Nd, and only the DFT relaxation tells the two apart. There Nd is trivalent, with its 4f electrons held in the core, so their levels are left out of the gap.", "check_against_measurements": "This method missed its check: for six elements, differences between mean shifts were 0.32 V off, where 0.25 was allowed and predicting no change gives 0.44. That supports a large change's direction, and not its size. The other quantities are unchecked. Measured with Dy alone, in other stacks: about −0.25 V from a 1 nm cap, of which an unknown share reached the interface (Van Elshocht et al., Journal of Vacuum Science and Technology B 27, 209, 2009). No measured shift was compared for Nd.", "limits": "There is no silicon channel, gate metal or fixed charge, and the layer was put at the interface by hand. The potentials have no explicit long-range electrostatics. PET-MAD's energies favour large dipoles more than r²SCAN's do, so it probably exaggerates differences between layers. The slab's free faces can set its gap. The melt's height is fixed by an assumed volume for each oxide, which the added thickness mostly repeats.", "note": "This is one small glass. Its step scatters from glass to glass by 0.6 to 1.2 V, depending on the layer, so only the mean of many is a prediction. A state's shares are as our DFT code divides it among the atoms, and another division would give other shares.", "caution": "Some of these results are doubtful; see the notes after them.", "zero_of_the_shifts": "The blank only adds HfO₂ to HfO₂, which should shift nothing, yet its vacuum step lies 0.26 ± 0.05 V from that of the stack with no layer, for an unknown cause. So the zero of these shifts is unsure by about that much, and those from the blank were mostly more negative than the measured ones.", "threshold_shift_of_all_cells_V": {"mean": -0.584, "standard_error": 0.072, "cells": 128, "mean_from_the_stack_with_no_layer": -0.319}, "r2SCAN": {"vacuum_step_hafnia_less_silica_eV": -0.101, "slab_gap_eV": 4.206, "highest_filled_state_shares": {"O": 0.95, "Si": 0.0, "Hf": 0.03, "Nd": 0.02, "Dy": 0.01}, "lowest_empty_state_shares": {"O": 0.69, "Si": 0.18, "Hf": 0.03, "Nd": 0.08, "Dy": 0.02}, "threshold_shift_V": -1.522, "largest_force_left_eV_per_angstrom": 0.258, "dopants": {"Dy": {"effective_coordination_number": 5.57, "oxygen_bond_angstrom": 2.283, "share_of_its_oxygens_on_Si": 0.25, "share_of_its_oxygens_on_Hf": 0.67}, "Nd": {"effective_coordination_number": 5.33, "oxygen_bond_angstrom": 2.39, "share_of_its_oxygens_on_Si": 0.23, "share_of_its_oxygens_on_Hf": 0.64}}, "Si_O_Si_bridges": 45, "oxygens_on_one_Si": 6, "O_O_bonds": 0}, "structure_from_the_learned_potentials": {"cell_angstrom": [10.5, 10.5, 29.0], "elements": "O Si O Si O O O Si Si Si Si O O O O O O O Si O O O O O O O O Si Si O O O Si Si Si Si O O O O O Si O Si Si O O Si O O O Si Si Si O O Si O O O O O O O O O O Si Si O O Si O O O O Hf O Hf O Hf O O O O O O O Hf O O O O Hf O Hf Hf Hf Hf Hf O O O O O O O O Hf Hf O O O O O O O O Hf Hf O O Hf O Hf O O Hf O Hf O Hf O O Hf O Hf O Hf Hf O Hf O O O O Nd O Nd Nd O O O Dy O O O Nd Nd O O Dy O Nd", "tags": "11100011011101111000110011011101001011001111000111100000000100000100000112211211111112122112122122112222121111211122211212222222211211212212112211111111111111111111", "positions_angstrom": [[7.052, 9.693, 16.552], [4.779, 0.691, 13.287], [6.768, 2.372, 9.947], [8.991, 2.382, 6.267], [5.299, 9.043, 7.166], [9.316, 6.219, 5.181], [3.672, 10.22, 12.522], [9.6, 1.316, 11.093], [4.609, 7.704, 7.749], [1.837, 3.178, 10.826], [6.833, 2.318, 11.562], [1.397, 0.733, 13.276], [9.418, 9.768, 7.529], [9.834, 10.313, 11.703], [6.842, 5.618, 9.455], [5.355, 6.202, 11.567], [4.224, 5.157, 9.549], [3.86, 3.095, 8.055], [1.38, 1.75, 6.626], [6.755, 5.609, 5.174], [4.192, 1.957, 14.074], [4.876, 7.602, 9.354], [10.026, 8.776, 5.18], [5.055, 3.831, 5.915], [6.341, 3.716, 12.147], [8.962, 1.019, 9.632], [8.08, 2.36, 7.621], [5.415, 6.162, 9.929], [9.231, 5.962, 11.81], [1.36, 8.778, 12.157], [10.437, 7.407, 7.379], [0.385, 2.337, 11.038], [5.292, 5.45, 5.847], [2.692, 6.386, 6.198], [2.684, 0.94, 9.368], [8.342, 5.941, 8.807], [5.33, 5.317, 13.94], [9.263, 5.611, 10.143], [0.071, 2.704, 6.54], [8.96, 0.892, 5.563], [1.831, 4.179, 9.537], [2.1, 10.283, 12.134], [10.234, 5.086, 12.685], [10.397, 8.812, 11.36], [9.948, 10.167, 6.03], [8.339, 5.241, 7.366], [8.464, 3.611, 5.348], [7.607, 1.487, 8.873], [8.4, 2.002, 11.99], [9.54, 7.581, 11.942], [5.926, 1.14, 12.184], [4.161, 2.634, 6.532], [5.199, 0.071, 7.681], [8.218, 5.172, 5.747], [0.951, 0.298, 6.028], [2.693, 2.35, 5.861], [10.4, 7.28, 5.748], [2.547, 5.174, 7.291], [3.906, 0.121, 8.66], [10.419, 8.64, 9.743], [8.208, 7.57, 8.648], [5.4, 6.366, 7.214], [3.919, 6.022, 5.164], [6.625, 0.3, 8.389], [1.715, 1.569, 8.19], [3.044, 2.14, 10.411], [4.995, 1.237, 6.555], [9.597, 8.398, 8.378], [3.162, 4.442, 8.619], [3.12, 7.67, 7.092], [1.366, 6.71, 5.346], [6.244, 5.26, 12.618], [5.547, 4.571, 18.118], [1.893, 9.736, 23.832], [1.894, 6.239, 23.836], [9.567, 9.969, 15.258], [4.056, 4.507, 19.571], [1.891, 2.736, 23.832], [6.856, 9.812, 18.61], [0.303, 4.318, 17.963], [4.065, 0.969, 19.691], [5.451, 6.243, 20.168], [2.895, 2.785, 19.756], [1.671, 2.398, 15.933], [5.486, 9.765, 20.174], [4.298, 4.489, 21.823], [2.829, 0.927, 18.052], [9.547, 4.494, 21.821], [3.043, 7.987, 23.408], [8.334, 9.723, 20.034], [0.328, 9.732, 20.106], [9.551, 7.986, 21.823], [3.052, 4.145, 17.586], [3.04, 0.987, 23.405], [6.818, 0.989, 22.019], [0.689, 0.686, 15.211], [0.457, 9.737, 22.303], [5.708, 6.238, 22.307], [4.028, 7.923, 19.662], [9.481, 7.96, 19.708], [9.544, 0.993, 21.82], [1.573, 4.489, 22.018], [9.584, 9.741, 23.771], [9.582, 2.741, 23.772], [0.263, 6.294, 20.168], [9.586, 6.238, 23.778], [8.01, 8.068, 18.285], [10.251, 6.244, 15.872], [1.586, 9.758, 18.299], [9.7, 4.619, 19.692], [6.822, 4.49, 22.017], [2.954, 9.715, 19.91], [10.482, 2.716, 20.136], [7.522, 6.162, 16.584], [4.294, 0.988, 21.822], [7.145, 6.238, 23.835], [4.335, 9.739, 23.78], [5.425, 0.893, 18.129], [6.584, 2.687, 18.279], [8.289, 0.989, 23.404], [2.91, 8.244, 17.893], [4.335, 6.236, 23.776], [8.294, 7.988, 23.406], [1.578, 7.988, 22.016], [3.04, 4.486, 23.406], [7.141, 2.74, 23.833], [6.825, 7.987, 22.018], [5.704, 2.74, 22.306], [7.144, 9.737, 23.833], [9.577, 0.864, 19.699], [0.248, 0.96, 18.018], [5.706, 9.737, 22.307], [8.179, 3.936, 18.486], [0.098, 8.223, 17.955], [0.455, 2.739, 22.303], [6.723, 2.772, 16.246], [8.292, 4.489, 23.406], [1.569, 0.988, 22.016], [1.661, 2.663, 18.004], [0.457, 6.239, 22.306], [5.504, 2.714, 20.091], [6.761, 6.323, 18.451], [4.3, 7.994, 21.825], [4.331, 2.738, 23.775], [1.841, 9.908, 16.162], [3.438, 7.46, 15.185], [1.789, 6.265, 17.061], [9.734, 2.326, 14.888], [8.911, 4.388, 16.206], [7.655, 0.809, 15.093], [5.558, 10.245, 14.338], [5.485, 8.01, 18.194], [8.294, 6.168, 19.772], [8.99, 8.022, 16.317], [1.944, 10.488, 10.489], [2.24, 3.904, 12.178], [2.428, 4.933, 14.79], [4.325, 9.232, 16.174], [3.194, 6.447, 13.33], [7.751, 5.841, 12.53], [2.99, 6.175, 19.431], [0.923, 3.638, 13.86], [7.953, 1.193, 18.552], [4.344, 3.657, 15.575]]}, "structure_after_r2SCAN": {"cell_angstrom": [10.5, 10.5, 29.0], "elements": "O Si O Si O O O Si Si Si Si O O O O O O O Si O O O O O O O O Si Si O O O Si Si Si Si O O O O O Si O Si Si O O Si O O O Si Si Si O O Si O O O O O O O O O O Si Si O O Si O O O O Hf O Hf O Hf O O O O O O O Hf O O O O Hf O Hf Hf Hf Hf Hf O O O O O O O O Hf Hf O O O O O O O O Hf Hf O O Hf O Hf O O Hf O Hf O Hf O O Hf O Hf O Hf Hf O Hf O O O O Nd O Nd Nd O O O Dy O O O Nd Nd O O Dy O Nd", "tags": "11100011011101111000110011011101001011001111000111100000000100000100000112211211111112122112122122112222121111211122211212222222211211212212112211111111111111111111", "positions_angstrom": [[7.222, 9.509, 15.935], [4.676, 0.899, 13.061], [6.848, 2.451, 9.871], [8.991, 2.382, 6.267], [5.299, 9.043, 7.166], [9.316, 6.219, 5.181], [3.717, 10.259, 12.337], [9.62, 1.24, 11.072], [4.609, 7.704, 7.749], [1.776, 3.198, 10.687], [6.878, 2.352, 11.476], [1.433, 0.803, 13.104], [9.418, 9.768, 7.529], [9.831, 10.226, 11.664], [6.825, 5.614, 9.416], [5.374, 6.209, 11.532], [4.179, 5.175, 9.578], [3.86, 3.095, 8.055], [1.38, 1.75, 6.626], [6.755, 5.609, 5.174], [3.927, 2.238, 13.514], [4.867, 7.603, 9.346], [10.026, 8.776, 5.18], [5.055, 3.831, 5.915], [6.499, 3.774, 12.068], [8.976, 0.971, 9.607], [8.08, 2.36, 7.621], [5.413, 6.161, 9.905], [9.293, 5.839, 11.809], [1.444, 8.762, 12.088], [10.437, 7.407, 7.379], [0.374, 2.312, 10.989], [5.292, 5.45, 5.847], [2.692, 6.386, 6.198], [2.678, 0.933, 9.352], [8.342, 5.941, 8.807], [5.368, 5.283, 13.845], [9.264, 5.566, 10.114], [0.071, 2.704, 6.54], [8.96, 0.892, 5.563], [1.751, 4.138, 9.369], [2.13, 10.285, 12.049], [10.127, 4.79, 12.652], [10.465, 8.738, 11.354], [9.948, 10.167, 6.03], [8.339, 5.241, 7.366], [8.464, 3.611, 5.348], [7.632, 1.47, 8.86], [8.392, 1.885, 11.971], [9.742, 7.435, 11.952], [5.892, 1.208, 11.982], [4.161, 2.634, 6.532], [5.199, 0.071, 7.681], [8.218, 5.172, 5.747], [0.951, 0.298, 6.028], [2.693, 2.35, 5.861], [10.4, 7.28, 5.748], [2.547, 5.174, 7.291], [3.906, 0.121, 8.66], [10.438, 8.59, 9.73], [8.208, 7.57, 8.648], [5.4, 6.366, 7.214], [3.919, 6.022, 5.164], [6.625, 0.3, 8.389], [1.715, 1.569, 8.19], [3.01, 2.154, 10.373], [4.995, 1.237, 6.555], [9.597, 8.398, 8.378], [3.162, 4.442, 8.619], [3.12, 7.67, 7.092], [1.366, 6.71, 5.346], [6.32, 5.297, 12.569], [5.758, 4.443, 17.473], [2.264, 9.622, 23.215], [2.265, 6.124, 23.219], [9.715, 9.859, 14.795], [4.356, 4.423, 19.042], [2.262, 2.621, 23.216], [7.118, 9.699, 17.974], [0.497, 4.274, 17.353], [4.36, 0.869, 19.133], [5.805, 6.116, 19.556], [3.227, 2.706, 19.321], [1.898, 2.308, 15.626], [5.824, 9.641, 19.564], [4.669, 4.374, 21.206], [2.948, 0.873, 17.682], [9.919, 4.38, 21.204], [3.415, 7.873, 22.791], [8.629, 9.616, 19.398], [0.631, 9.646, 19.516], [9.922, 7.872, 21.206], [3.22, 4.105, 17.204], [3.412, 0.872, 22.788], [7.19, 0.875, 21.402], [0.756, 0.565, 15.18], [0.829, 9.622, 21.686], [6.08, 6.124, 21.69], [4.348, 7.789, 19.102], [9.762, 7.834, 19.095], [9.916, 0.878, 21.203], [1.944, 4.374, 21.401], [9.955, 9.626, 23.154], [9.953, 2.626, 23.155], [0.553, 6.175, 19.541], [9.957, 6.124, 23.161], [8.256, 7.944, 17.704], [10.489, 6.19, 15.331], [1.906, 9.587, 17.802], [9.948, 4.538, 19.085], [7.194, 4.375, 21.4], [3.295, 9.577, 19.379], [10.853, 2.581, 19.416], [7.738, 6.064, 15.95], [4.665, 0.873, 21.205], [7.516, 6.123, 23.218], [4.706, 9.625, 23.163], [5.64, 0.793, 17.524], [6.851, 2.587, 17.662], [8.661, 0.874, 22.787], [3.16, 8.07, 17.397], [4.706, 6.121, 23.159], [8.665, 7.873, 22.79], [1.949, 7.873, 21.4], [3.412, 4.371, 22.79], [7.513, 2.626, 23.217], [7.196, 7.872, 21.401], [6.076, 2.625, 21.689], [7.515, 9.622, 23.216], [9.835, 0.718, 19.072], [0.41, 0.717, 17.314], [6.077, 9.623, 21.69], [8.398, 3.873, 17.884], [0.362, 8.114, 17.378], [0.826, 2.624, 21.686], [6.901, 2.682, 15.634], [8.663, 4.374, 22.789], [1.94, 0.873, 21.399], [1.875, 2.638, 17.664], [0.828, 6.125, 21.69], [5.855, 2.609, 19.496], [7.04, 6.191, 17.816], [4.671, 7.879, 21.208], [4.703, 2.623, 23.158], [2.192, 9.817, 15.699], [3.443, 7.343, 14.742], [1.967, 6.178, 16.515], [9.887, 2.214, 14.648], [9.201, 4.335, 15.623], [7.811, 0.751, 14.621], [5.455, 10.649, 14.247], [5.736, 7.866, 17.562], [8.584, 6.068, 19.159], [9.197, 7.897, 15.721], [1.909, 10.47, 10.406], [2.223, 4.105, 11.902], [2.555, 4.765, 14.541], [4.538, 9.007, 15.673], [3.198, 6.171, 12.974], [7.78, 5.961, 12.481], [3.292, 6.078, 19.036], [1.251, 3.232, 13.657], [8.215, 1.082, 17.9], [4.495, 3.596, 15.286]]}, "notes_on_the_results": {"known_limit": "Where our DFT code holds a lanthanide's 4f shell in the core, it uses pslibrary's PAW files with an added f projector. That projector was set by agreement with VASP, so a repeat in VASP isn't wholly independent. "}, "run_times": ["melt and quench of 2 cells with the learned potential PET-MAD, 64 runs (164 atoms): 2,217 to 6,336 s each on 4 vCPUs (AMD EPYC, Intel Xeon).", "r²SCAN relaxation in our DFT code, 128 runs (164 atoms): 153 to 1,060 s each on 16 vCPUs (AMD EPYC, Intel Xeon).", "HSE06 single point in our DFT code, 4 runs (164 atoms): 430 to 1,171 s each on 16 vCPUs (AMD EPYC, Intel Xeon)."]}